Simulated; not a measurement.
{"formula": "Na2Tm2US6", "space_group": "C2/m", "property": "electric field gradients and quadrupole couplings", "method": {"name": "r²SCAN", "program": "our DFT code", "known_error": "In our tests on 74 crystals, none a known magnet or with a U, 83 quadrupole couplings lay typically 10% from the measured ones, but small ones can be far off, and in four salts with nearly degenerate d orbitals Fe's Mössbauer splittings were mostly 1.6 to 3 times too large."}, "notes": ["The gradients are for atoms at rest. Vzz is the tensor's principal value of largest size. A coupling is the size of eQVzz/h, for the isotope's tabulated quadrupole moment Q (Stone, IAEA, INDC(NDS)-0833, 2021). A site's number counts its element's sites in the structure's order.", "Spin–orbit coupling is left out, which can move the gradients at and beside U. In our tests it moved some heavy elements' by next to nothing, and Bi's in Bi₂Se₃ by over half.", "Any hyperfine field from the 4f moments of Tm is left out.", "The remaining notes are on the crystal's structure and ground state.", "Tm is calculated as trivalent, with its 4f electrons held in the core, so their moment and levels are left out. Its PAW file is pslibrary's, regenerated with an added f projector that was set by agreement with VASP.", "A partly filled 5f shell has several states in r²SCAN, and a calculation can end in one that is up to 0.1 eV per atom above the lowest, with another gap and another ranking of the magnetic orders.", "The ground state's moments on uranium are the spins alone, without the orbital moments that spin–orbit coupling brings. The real moments on uranium, and their order, may be quite different, or they may vanish.", "r²SCAN puts the filled 5f levels of uranium too high and the empty ones too low, so the real gap may be much wider than r²SCAN's.", "r²SCAN can choose the wrong magnetic order, or give one to a crystal that really has none."], "caution": "Some of these results are doubtful; see the notes after them.", "structure": {"cell": {"a": 6.829, "b": 11.879, "c": 7.018, "beta": 108.89}, "sites": [["Na", "4g", 0, 0.1685, 0], ["Tm", "4h", 0, 0.3337, 0.5], ["U", "2c", 0, 0, 0.5], ["S", "4i", 0.2579, 0, 0.2797], ["S", "8j", 0.2383, 0.1695, 0.7205]], "relaxed_in": "r²SCAN", "starting_structure": "a calculated one from the Alexandria database"}, "values": {"sites": {"Na": {"Vzz_1e21_V_per_m2": -0.185, "asymmetry": 0.22, "Vzz_axis": "at 54° to its shortest bond (to S)", "isotope": "23Na", "quadrupole_coupling_size_MHz": 0.465, "highest_NQR_line_MHz": 0.234}, "Tm": {"Vzz_1e21_V_per_m2": null}, "U": {"Vzz_1e21_V_per_m2": null}, "S1": {"Vzz_1e21_V_per_m2": -1.65, "asymmetry": 0.15, "isotope": "33S", "quadrupole_coupling_size_MHz": 2.77, "highest_NQR_line_MHz": 1.39}, "S2": {"Vzz_1e21_V_per_m2": -1.04, "asymmetry": 0.96, "isotope": "33S", "quadrupole_coupling_size_MHz": 1.75, "highest_NQR_line_MHz": 1.0}}}, "ground_state": {"method": "r²SCAN", "program": "our DFT code", "energy_above_hull_meV_per_atom": 25, "magnetic_order_without_4f_moments": "antiferromagnetic", "kind_of_order_is_decided_in_this_method": false}, "notes_on_the_results": {"notes": ["In 10²¹ V/m², Vzz comes out as +5.07 (asymmetry 0.26) at Tm. That isn't given as a value, since the 4f electrons are frozen as a round shell, which leaves out their own gradient.", "In 10²¹ V/m², Vzz comes out as +10.6 (asymmetry 0.65) at U. That isn't given as a value, since the f shell may be partly filled, and this calculation can't be relied on for which of its orbitals are filled.", "The gradients are those of the magnetic state, whose order, uneven filling of the orbitals or slight distortion can give a site a gradient or an asymmetry that the structure's symmetry forbids. Where it makes a site's atoms differ, the largest is given. Vzz runs from −1.04 to +0.99 at S2. An NQR line leaves out the hyperfine field of that order, which would split it.", "Where the asymmetry is near 1, Vzz's sign and axis say little.", "The remaining notes are on the crystal's structure and ground state.", "The magnetic order is undecided, since the lowest states are too close to rank with confidence.", "The gap depends on the order: in r²SCAN and on the same k-points, another state, with a net moment of 2.0 μB per formula unit, has a gap that is 0.11 eV narrower.", "In its magnetic order, a distortion strains the crystal by up to 0.3%, which is averaged out in the structure that is given."]}, "run_times": {"this_property": ["Our DFT code, r²SCAN single point with electric field gradients (22 atoms, 90 k-points, spin-polarised): 9.9 min on 16 vCPUs (AMD EPYC)."]}}